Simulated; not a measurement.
{"formula": "Mg3ZnSe4", "space_group": "P-43m", "property": "point defect", "of": {"defect": "interstitial H"}, "method": {"name": "DD-RSH-CAM supercell at one k-point, with the atoms held where r²SCAN+rVV10 left them after a search in PBEsol, and corrected for its size", "program": "VASP 6.6.1, with our DFT code for the band gap and the permittivities, and pydefect 0.10.1 for the correction", "known_error": "Hydrogen's levels were 0.13 eV from measured ones on average in eight semiconductors, though in wide gaps it came out deep where a shallow state is also seen."}, "notes": ["Charges from +1 to −1 were calculated, in a supercell of 48 atoms whose images lie 10.1 Å apart. There, at one mean-value k-point, away from Γ, VASP relaxed ten defect structures with PBEsol, and then, with r²SCAN+rVV10, the best at each charge that the defect held. A relaxation stops, often at its first step in the second functional, once it is predicted to gain under 4 meV more in the first or 8 meV in the second, and that gain is counted. One that runs out of steps may have up to 50 meV left. The size correction (after Kumagai and Oba) uses a static permittivity of 7.3.", "VASP then ran DD-RSH-CAM on four of the defect's structures and on the perfect cell, with the atoms held. Those are the states that were stable in r²SCAN or might become so, and the hybrid hasn't tested any other charge. The valence-band top is the perfect cell's highest level, moved by r²SCAN's step from its k-point to the true top, and the gap of 4.1 eV is DD-RSH-CAM's by our DFT code. DD-RSH-CAM's share of exact exchange falls from 100% at short range to 21% at long range, which is the inverse of the crystal's electronic permittivity, and is half way between at 0.4 Å.", "Only its likeliest places were calculated, so a lower one may have been missed. Only the nearest neighbours are listed, so longer bonds may be left out.", "The remaining notes are on the crystal's structure and ground state.", "The gap in r²SCAN+rVV10 is typically 20 to 30% too narrow, by our tests."], "structure": {"cell": {"a": 5.857}, "sites": [["Mg", "3c", 0, 0.5, 0.5], ["Zn", "1a", 0, 0, 0], ["Se", "4e", 0.2434, 0.2434, 0.2434]], "relaxed_in": "r²SCAN+rVV10", "starting_structure": "a calculated one from the Alexandria database"}, "values": {"host_band_gap_eV": 4.12, "stable_charges": [1, -1], "transition_levels": [{"charges": "+1/-1", "above_valence_band_eV": 2.53, "below_conduction_band_eV": 1.58}]}, "ground_state": {"method": "r²SCAN+rVV10", "program": "our DFT code", "energy_above_hull_meV_per_atom": 31, "magnetic_order": "none"}, "notes_on_the_results": {"notes": ["As the Fermi level rises through the gap, the defect's charge goes from +1 to −1. (+1/−1) lies 2.53 eV above the valence-band top and 1.58 eV below the conduction-band bottom. It takes more than one electron at once (negative U), and there the charge 0 lies 0.71 eV higher.", "Counting from the valence-band top, the study from r²SCAN+rVV10's energies, in HSE06's gap of 3.2 eV, has (+1/−1) at 1.88 eV. That puts (+1/−1) 1.37 eV below HSE06's conduction-band bottom.", "At a charge of +1, it has 1 Se at 1.48 Å, and one Zn atom has moved 0.7 Å away from it. At a charge of −1, it has 3 Mg at 1.98 Å."]}, "run_times": {"this_property": ["Our DFT code, r²SCAN DFPT permittivity and Born charges with their ground state (8 atoms, 5×5×5 k-mesh, further k-points of its own for the field's response): 39 s on 4 vCPUs (Intel Xeon Platinum 8259CL).", "Our DFT code, RPA@r²SCAN dielectric matrix at one q-point with its ground state (8 atoms, 4 k-points, 838 empty bands, 150 eV screening cutoff): 11 s on 16 vCPUs (AMD EPYC).", "Our DFT code, DD-RSH-CAM single point (8 atoms, 54 k-points): 12 s on 16 vCPUs (AMD EPYC).", "Our DFT code, r²SCAN single point, 2 runs (8 atoms): 7 s (54 k-points) and 27 s (256 k-points) on 4 vCPUs.", "Our DFT code, r²SCAN single point with band energies, 3 runs (8 atoms): from 4 s (54 k-points, bands at 2 k-points) to 9 s (54 k-points, bands at 19 k-points) on 4 vCPUs, summing to 21 s.", "Our DFT code, HSE06 single point (8 atoms, 54 k-points): 9 s on 16 vCPUs (AMD EPYC).", "Our DFT code, r²SCAN DFPT Γ-point phonons, permittivity and Born charges with their ground state (8 atoms, 5×5×5 k-mesh, further k-points of its own for the field's response): 71 s on 4 vCPUs (Intel Xeon 6975P-C).", "pydefect, finite-size charge corrections, 17 runs: 2 to 3 s each on 4 vCPUs, summing to 35 s.", "Its runs, timed or not, include those on the perfect crystal, and the semilocal search for the defect's structures."]}}